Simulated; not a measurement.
{"formula": "MgNi4Sn6", "space_group": "I-42m", "property": "orbital make-up of the electronic states", "method": {"name": "r²SCAN, with Löwdin's projections of the states", "program": "our DFT code", "known_error": "In our tests on 61 crystals, our DFT code and VASP agreed within 0.05 eV on a centre and 1 point on a share nine times in ten, but another choice of orbitals often changes a share by 10 to 60% of itself, and typically moves a centre by 0.1 eV, or by 0.3 for an early metal's d and 0.7 for a metal's p."}, "notes": ["Our DFT code projects the states on free atoms' orbitals, made orthogonal by Löwdin's method, and our own script averages over energy, so counts and shares are approximate.", "A shell's centre is the mean energy of the middle 80% of its filled states, over all its element's atoms, and its marks are the means around their 10% and 90% points. Its count includes its share of the bonds, so a formally empty shell has one too.", "Energies are from the Fermi level, and states are counted down to −12 eV, or −17 for Sn 5s and Sn 5p. A shell may have gaps between its marks, so its centre is a mean and needn't be a level. Weight in a distant band can pull a mark far out, and the centre too.", "Densities of states are of both spins, and are converged to about 5%, except beside narrow peaks and in dips. Those at the Fermi level are averaged over about 0.1 eV, so beside a steep edge they take in its tail.", "The rest of the states lies in shells that aren't named, such as most elements' outer s, or in no orbital, as between the atoms. Most metals' empty p shells aren't projected on, so their neighbours' counts and shares take in part of that weight.", "These states are calculated without spin–orbit coupling, which would split Sn 5p.", "The remaining notes are on the crystal's structure and ground state.", "r²SCAN puts grey tin, the reference for Sn, about 0.1 eV per atom too far below white tin, the metal (against the real difference in Mehl et al., arXiv:2010.07168). So a metal's formation energy can be about 0.1 eV too high for each Sn atom, as our fit to measured intermetallics also finds, with a wide scatter. That changes its energy above the hull only where elemental Sn is a competing phase."], "structure": {"cell": {"a": 6.72, "c": 9.294}, "sites": [["Mg", "2a", 0, 0, 0], ["Ni", "8i", 0.1834, 0.1834, 0.433], ["Sn", "4c", 0, 0.5, 0], ["Sn", "8i", 0.1604, 0.1604, 0.7145]], "relaxed_in": "r²SCAN", "starting_structure": "a calculated one from the Open Quantum Materials Database"}, "values": {"filled_shells": {"Ni 3d": {"electrons_per_atom": 9.0, "centre_eV": -2.48, "lower_mark_eV": -3.8, "upper_mark_eV": -1.4}, "Sn 5s": {"electrons_per_atom": 1.5, "centre_eV": -7.92, "lower_mark_eV": -10.7, "upper_mark_eV": -3.2}, "Sn 5p": {"electrons_per_atom": 2.8, "centre_eV": -3.93, "lower_mark_eV": -8.2, "upper_mark_eV": -1.1}}, "states_at_the_fermi_level_per_eV_per_atom": 0.41, "mean_states_per_eV_per_atom_in_ranges_from_the_fermi_level": {"−1.5 to 0 eV": 0.38, "−0.3 to 0 eV": 0.31, "0 to 0.3 eV": 0.56, "0 to 1.5 eV": 0.46}, "shares_at_the_fermi_level_percent": {"Ni 3d": 39, "Sn 5p": 38, "Sn 5s": 16, "the rest": 8}, "states_at_the_fermi_level_per_eV_per_atom_of_its_element": {"Ni 3d": 0.44, "Sn 5s": 0.12, "Sn 5p": 0.29}}, "ground_state": {"method": "r²SCAN", "program": "our DFT code", "energy_above_hull_meV_per_atom": 89, "magnetic_order": "none"}, "notes_on_the_results": {"notes": ["Within 1.5 eV of the Fermi level the density of states, per eV and atom and averaged over about 0.1 eV, is highest (0.60) at +0.20 eV. Within 1.5 eV of the Fermi level it is lowest (0.29) at −0.25 eV."]}, "run_times": {"this_property": ["Our DFT code, r²SCAN single point with density of states (11 atoms, 8×8×8 k-mesh, 14×14×14 k-mesh for the density of states): 61 s on 16 vCPUs (AMD EPYC)."]}}